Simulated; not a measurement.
{"formula": "Pu2Os3Si", "space_group": "R-3m", "property": "optical response and colour of a metal", "method": {"name": "r²SCAN", "program": "dft", "known_error": "In our tests on 21 metals, its reflectance near 633 nm missed the measured one by 4 percentage points in the median, but by 19 to 28 in copper, TiN and AuAl₂, and in an earlier test by 38 in VN."}, "notes": ["The spectrum is that of independent particles, without local fields or spin–orbit coupling. The free electrons' damping isn't calculated, but taken as 0.1 eV. The transitions between bands are smeared by 0.1 eV, and their lifetimes, which would smooth peaks and dips, are left out.", "A reflectance is a flat surface's at normal incidence, and the colour is that of its mirror reflection in daylight. They and ε are means over polarisations. The film is free-standing and has that mean ε, and the sunlight is AM1.5G. The sphere is far smaller than the wavelength, and a value for a range is a mean over photon energy.", "These are the figures of the magnetic order that is given, and can change much with that order. The plasma energy and colour can be far off if the moments are false. Correlation, which makes the electrons of a narrow f band heavier, is left out, so the real plasma energies are probably lower. r²SCAN misplaces the f levels of Pu, so the transitions from or to them are unreliable.", "The lowest plasmon is taken as the first energy at which ε₁ rises through zero with an ε₂ under 2, or under 5 if that zero is sharp. The strongest peak of energy loss can lie far higher. Over 8 eV ε₁ often grazes zero, so the plasmon can be many eV wide, and another zero could have counted. Its energy hasn't been tested against measurement.", "The remaining notes are on the crystal's structure and ground state.", "A partly filled 5f shell has several states in r²SCAN, and a calculation can end in one that is up to 0.1 eV per atom above the lowest, with another gap and another ranking of the magnetic orders. In our tests, r²SCAN's volumes for metals with moments on plutonium ran from 6% too small to 10% too large.", "The ground state's moments on plutonium are the spins alone, without the orbital moments that spin–orbit coupling brings. The real moments on plutonium, and their order, may be quite different, and in many such metals they vanish.", "DFT can miss strong correlation in the 5f bands of plutonium, so the real states at the Fermi level may be quite different.", "r²SCAN can give a metal moments that are too large, or that the real one lacks, and can choose the wrong order."], "values": {"unscreened_plasma_energy_of_free_electrons_eV": 3.48, "least_unscreened_plasma_energy_over_polarisations_eV": 3.16, "polarisation_of_plasmon_and_onset": "along c", "lowest_plasmon_eV": 17.65, "interband_onset_eV": null, "reflectance_percent": {"450 nm": 54, "550 nm": 60, "633 nm": 64, "650 nm": 64}, "permittivity_at_633_nm": {"ε1": -6.1, "ε2": 30}, "interband_ε2": {"0.5 eV": 107, "0.75 eV": 65, "1 eV": 50, "1.25 eV": 50, "1.5 eV": 41, "2 eV": 28, "3 eV": 20, "5 eV": 9.7}, "plasmonic_quality_−ε1/ε2_at_633_nm": 0.21, "colour_CIELAB": {"L*": 82, "a*": 2, "b*": 5, "C*": 5}, "sunlight_absorbed_by_an_opaque_piece_percent": 36, "daylight_through_a_10_nm_film_percent": 18, "width_of_hyperbolic_range_eV": 0.0, "absorption_of_a_small_sphere_in_water_um2_per_um3": {"400 to 700 nm": 12, "700 to 1350 nm": 3.3}, "mean_interband_ε2_from_800_to_2500_nm": 58}, "structure": {"cell": {"a": 5.485, "c": 12.059}, "sites": [["Pu", "6c", 0, 0, 0.376], ["Os", "9d", 0.5, 0, 0.5], ["Si", "3a", 0, 0, 0]], "relaxed_in": "r²SCAN", "starting_structure": "a calculated one from the Alexandria database"}, "ground_state": {"method": "r²SCAN", "program": "dft", "energy_above_hull_meV_per_atom": 46, "magnetic_order": "ferrimagnetic"}, "notes_on_the_results": {"notes": ["The free electrons' plasma energy is 3.48 eV (3.2 across c and 4.0 along c). The plasmon is given for light polarised along c, where the crystal conducts best. With the transitions between bands, the lowest plasmon lies at 17.65 eV, where that polarisation's ε₁ rises through zero and ε₂, with the free electrons' part, is 1.0.", "For light polarised along c, the ε₂ of the transitions between bands is already over 1 at 0.3 eV, the lowest energy that is looked at, so no onset is given. A clear window, in which it stays under 1 just above the plasmon, is looked for only where the plasmon lies under 5 eV.", "The absorption of a small sphere of it in water has no strong, clear peak between 0.5 and 5 eV, but rises to 50 μm² per μm³ by 5 eV. The sphere's plasmon needs ε₁ near −3.5 and a small ε₂.", "From 0.76 eV to 1.33 eV, ε₁ is negative for one polarisation and positive for another, and that is the widest of several such stretches. But to count as hyperbolic it has to be larger in size than ε₂ in both, and no such range is 0.05 eV wide. Within that stretch it comes nearest at 1.08 eV, where ε is 10 + 50i across c and −15 + 51i along c."]}, "run_times": {"this_property": ["r²SCAN single point with independent-particle optics (6 atoms, 10×10×10 k-mesh, 71 empty bands, k·p interpolation between the k-points, spin-polarised): 22 min on 4 vCPUs (AMD EPYC)."]}}